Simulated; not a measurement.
{"formula": "Ni8SbP2", "space_group": "C2/m", "property": "orbital make-up of the electronic states", "method": {"name": "r²SCAN, with Löwdin's projections of the states", "program": "our DFT code", "known_error": "In our tests on 61 crystals, our DFT code and VASP agreed within 0.05 eV on a centre and 1 point on a share nine times in ten, but another choice of orbitals often changes a share by 10 to 60% of itself, and typically moves a centre by 0.1 eV, or by 0.3 for an early metal's d and 0.7 for a metal's p."}, "notes": ["Our DFT code projects the states on free atoms' orbitals, made orthogonal by Löwdin's method, and our own script averages over energy, so counts and shares are approximate.", "A shell's centre is the mean energy of the middle 80% of its filled states, over all its element's atoms, and its marks are the means around their 10% and 90% points. Its count includes its share of the bonds, so a formally empty shell has one too.", "Energies are from the Fermi level, and states are counted down to −12 eV, or −17 for Sb 5s, Sb 5p and P 3p. A shell may have gaps between its marks, so its centre is a mean and needn't be a level. Weight in a distant band can pull a mark far out, and the centre too.", "Densities of states are of both spins, and are converged to about 5%, except beside narrow peaks and in dips. Those at the Fermi level are averaged over about 0.1 eV, so beside a steep edge they take in its tail.", "The rest of the states lies in shells that aren't named, such as most elements' outer s, or in no orbital, as between the atoms. Most metals' empty p shells aren't projected on, so their neighbours' counts and shares take in part of that weight.", "These states are calculated without spin–orbit coupling, which would split Sb 5p."], "values": {"filled_shells": {"Ni 3d": {"electrons_per_atom": 8.9, "centre_eV": -2.11, "lower_mark_eV": -4.1, "upper_mark_eV": -0.8}, "Sb 5s": {"electrons_per_atom": 1.6, "centre_eV": -11.05, "lower_mark_eV": -11.8, "upper_mark_eV": -6.3}, "Sb 5p": {"electrons_per_atom": 3.7, "centre_eV": -5.02, "lower_mark_eV": -7.3, "upper_mark_eV": -2.1}, "P 3p": {"electrons_per_atom": 3.8, "centre_eV": -5.98, "lower_mark_eV": -7.6, "upper_mark_eV": -2.7}}, "states_at_the_fermi_level_per_eV_per_atom": 0.45, "mean_states_per_eV_per_atom_in_ranges_from_the_fermi_level": {"−1.5 to 0 eV": 1.49, "−0.3 to 0 eV": 0.55, "0 to 0.3 eV": 0.4, "0 to 1.5 eV": 0.39}, "shares_at_the_fermi_level_percent": {"Ni 3d": 74, "P 3p": 9, "Sb 5p": 7, "Sb 5s": 1, "the rest": 9}, "states_at_the_fermi_level_per_eV_per_atom_of_its_element": {"Ni 3d": 0.46, "Sb 5s": 0.044, "Sb 5p": 0.33, "P 3p": 0.23}}, "structure": {"cell": {"a": 6.695, "b": 9.934, "c": 4.072, "beta": 106.44}, "sites": [["Ni", "4g", 0, 0.2498, 0], ["Ni", "4i", 0.3939, 0, 0.188], ["Ni", "8j", 0.1971, 0.1307, 0.5896], ["Sb", "2a", 0, 0, 0], ["P", "4h", 0, 0.3192, 0.5]], "relaxed_in": "r²SCAN", "starting_structure": "a calculated one from the Alexandria database"}, "ground_state": {"method": "r²SCAN", "program": "our DFT code", "energy_above_hull_meV_per_atom": 32, "magnetic_order": "none"}, "notes_on_the_results": {"notes": ["Within 1.5 eV of the Fermi level the density of states, per eV and atom and averaged over about 0.1 eV, is highest (2.38) at −1.05 eV. Within 1.5 eV of the Fermi level it is lowest (0.31) at +0.75 eV."]}, "run_times": {"this_property": ["Our DFT code, r²SCAN single point with density of states (11 atoms, 441 k-points, 2,448-point k-mesh for the density of states): 38 s on 16 vCPUs (AMD EPYC)."]}}